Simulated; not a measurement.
{"formula": "Hf3GeO8", "space_group": "P-43m", "property": "effective masses", "method": {"name": "r²SCAN without spin–orbit coupling or phonons, as the bare bands' conductivity masses, averaged over each edge's carriers at 300 K", "program": "The DFT code and BoltzTraP2 26.3.1", "known_error": "We have no test on bands as narrow as its holes', whose masses depend strongly on the functional, and whose real carriers often hop as small polarons, while in our tests the electrons' masses of 12 semiconductors were 8% off HSE06's."}, "notes": ["The distance to the next band is the least at one k-point, among the states within 0.1 eV of the edge.", "The remaining notes are on the crystal's structure and ground state.", "The gap in r²SCAN is typically 20 to 30% too narrow, by our tests."], "structure": {"cell": {"a": 5.036}, "sites": [["Hf", "3c", 0, 0.5, 0.5], ["Ge", "1a", 0, 0, 0], ["O", "4e", 0.2043, 0.2043, 0.2043], ["O", "4e", 0.6997, 0.6997, 0.6997]], "relaxed_in": "r²SCAN", "starting_structure": "a calculated one from the Alexandria database"}, "values": {"electron_mass_mₑ": 1.7, "electron_density_of_states_mass_mₑ": 2.6, "effective_density_of_conduction_states_at_300_K_per_cm3": 1e+20, "conduction_bottom_at": "Γ", "distance_to_the_next_conduction_band_eV": 0.0, "hole_mass_mₑ": 5.0, "hole_density_of_states_mass_mₑ": 21, "effective_density_of_valence_states_at_300_K_per_cm3": 2.5e+21, "valence_top_at": "X", "distance_to_the_next_valence_band_eV": 0.0}, "ground_state": {"method": "r²SCAN", "program": "dft", "energy_above_hull_meV_per_atom": 13, "magnetic_order": "none"}, "notes_on_the_results": {"notes": ["Two bands meet at the conduction bottom.", "Two bands meet at the valence top."]}, "run_times": {"this_property": ["r²SCAN single point with band energies, 3 runs (12 atoms, 5×5×5 k-mesh): from 5 s (bands at 1 k-point) to 74 s (bands at 143 k-points) on 4 vCPUs (AMD EPYC), summing to 89 s.", "r²SCAN single point with band energies, 3 runs (12 atoms, 5×5×5 k-mesh): from 11 s (bands at 160 k-points) to 19 s (bands at 320 k-points) on 16 vCPUs (AMD EPYC), summing to 43 s.", "BoltzTraP2, band interpolation and Boltzmann transport (12 atoms, 5 bands, 295 irreducible k-points): 6 s on 4 vCPUs (AMD EPYC).", "Together these used 18 vCPU-minutes."]}}